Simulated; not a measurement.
{"formula": "NpS2Br2", "space_group": "C2/m", "property": "magnetic ground state among collinear orders", "method": {"name": "r²SCAN+rVV10", "program": "dft", "known_error": "On compounds of Ce, Yb and the actinides in our tests, it told rightly whether a magnet has a net moment or is an antiferromagnet in 29 of 41, and gave moments to 30 of 43 that have no magnetic order."}, "notes": ["The moments are spins alone, and a site's is that within a sphere whose radius is about 0.4 of its atom's shortest bond.", "The values with spin–orbit coupling rest on a further run, with no atom moved and the spins started along c. All the others leave it out. A small change in an actinide's spin doesn't show that the coupling matters little.", "A partly filled 5f shell has several states in r²SCAN, and a calculation can end in one that is up to 0.1 eV per atom above the lowest, with another gap and another ranking of the magnetic orders.", "The moments on neptunium are the spins alone, without the orbital moment, which opposes the spin and is usually as large or larger. The real moments on neptunium, and their order, may be quite different, or they may vanish.", "r²SCAN puts the filled 5f levels of neptunium too high and the empty ones too low, so the real gap may be much wider than r²SCAN's, as it was by 1.5 to 2 eV in our tests of three dioxides."], "caution": "Some of these results are doubtful; see the notes after them.", "structure": {"cell": {"a": 7.076, "b": 12.891, "c": 6.97, "beta": 112.5}, "sites": [["Np", "4g", 0, 0.145, 0], ["S", "4i", 0.1184, 0, 0.3146], ["S", "4i", 0.3085, 0, 0.1551], ["Br", "8j", 0.2415, 0.1942, 0.753]], "relaxed_in": "r²SCAN+rVV10", "starting_structure": "a calculated one from the Alexandria database"}, "values": {"magnetic_order": "antiferromagnetic", "kind_of_order_is_decided_in_this_method": true, "net_moment_μB_per_formula_unit": 0.0, "site_moments_μB": {"Np": [3.02, -3.02]}, "with_spin_orbit": {"sizes_of_spin_moments_μB": {"Np": 2.85}}, "without_it_on_the_same_k_points": {"sizes_of_spin_moments_μB": {"Np": 3.02}}, "list_of_orders": [{"order": "spins opposed in all of the Np–Np pairs at 3.73 Å, half at 4.47 Å and all at 6.96 Å", "energy_meV_per_magnetic_atom": -9.8}, {"order": "the ground state's order (spins opposed in all of the Np–Np pairs at 3.73 Å, half at 4.47 Å and none at 6.96 Å)", "energy_meV_per_magnetic_atom": -9.6}, {"order": "spins opposed in all of the Np–Np pairs at 3.73 Å, all at 4.47 Å and all at 6.96 Å", "energy_meV_per_magnetic_atom": -9.4}, {"order": "spins opposed in all of the Np–Np pairs at 3.73 Å, none at 4.47 Å and all at 6.96 Å", "energy_meV_per_magnetic_atom": -9.0}, {"order": "parallel spins", "energy_meV_per_magnetic_atom": 0}]}, "ground_state": {"method": "r²SCAN+rVV10", "program": "dft", "energy_above_hull_meV_per_atom": 33}, "notes_on_the_results": {"notes": ["By their coarse meshes of k-points, the list's energies can be several meV off.", "Spins are opposed in all of the Np–Np pairs at 3.74 Å and in half at 4.45 Å. The spins form (110) layers 1.7 to 4.1 Å apart, two up and two down.", "This is the lowest state found from 17 collinear starts. The list's distances and energies, per Np, are from rougher runs with fewer k-points, on the structure relaxed from parallel spins. With the two compared states relaxed and with the full k-points, this state lies 12.8 meV per Np below parallel spins. The order that is lowest in the list has no final run to set against this one, so the pattern of the opposed spins is in doubt. The list leaves out further states, from −8.9 up.", "In its magnetic order, a distortion strains the crystal by up to 0.3% and shifts atoms by up to 0.03 Å, which is averaged out in the structure that is given. Before that averaging, Np has 4 S at 2.74 to 2.78 Å."]}}